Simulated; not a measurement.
{"formula": "LaFe10Si2", "space_group": "Immm", "property": "magnetic ground state among collinear orders", "method": {"name": "r²SCAN", "program": "dft", "known_error": "On metals of V to Ni other than oxides and halides in our tests, it told rightly whether a magnet has a net moment or is an antiferromagnet in 82 of 96, made strong magnets' net moments 14% too large on average, and gave moments to 13 of 22 that have no magnetic order. Its competing phases and elements may have used any of our builds. Put on one zero, their energies agreed within 0.13 meV per atom in nine of ten, but about one magnetic run in fifty ended in another state."}, "notes": ["The moments are spins alone, and a site's is that within a sphere whose radius is about 0.4 of its atom's shortest bond.", "A label such as Fe1 counts that element's sites, in the structure's order.", "Moments that are too large can reverse the polarisation's sign, as they do in iron.", "r²SCAN puts the magnetic metals Cr, Fe and Co too low in energy beside many of their compounds, so one that has been made can seem unstable, most of all where that element is among its competing phases.", "In our tests r²SCAN made most magnetic metals' net moments too large, a few by over half. A weak moment can be several times too large, and even a large one may not be real."], "caution": "Some of these results are doubtful; see the notes after them.", "structure": {"cell": {"a": 4.766, "b": 8.51, "c": 8.6}, "sites": [["La", "2a", 0, 0, 0], ["Fe", "4g", 0, 0.3583, 0], ["Fe", "4h", 0, 0.2746, 0.5], ["Fe", "4i", 0, 0, 0.3615], ["Fe", "8k", 0.25, 0.25, 0.25], ["Si", "4j", 0.5, 0, 0.2428]], "relaxed_in": "r²SCAN", "starting_structure": "a guess, made by putting other elements into another crystal's structure, and relaxing or resizing it with learned potentials"}, "values": {"magnetic_order": "ferromagnetic", "kind_of_order_is_decided_in_this_method": true, "net_moment_μB_per_formula_unit": 24.49, "magnetisation_T": 1.64, "site_moments_μB": {"La": -0.28, "Fe1": 2.77, "Fe2": 2.78, "Fe3": 2.86, "Fe4": 2.46, "Si": -0.11}, "spin_polarisation_at_fermi_level_percent": -41, "list_of_orders": [{"order": "parallel spins", "energy_meV_per_magnetic_atom": 0}, {"order": "spins opposed in none of the Fe3–Fe3 pairs at 2.38 Å, none of the Fe4–Fe4 pairs at 2.39 Å, none of the Fe2–Fe4 pairs at 2.47 Å, none of the Fe3–Fe4 pairs at 2.62 Å, all of the Fe1–Fe4 pairs at 2.62 Å and none of the Fe4–Fe4 pairs at 4.25 Å", "energy_meV_per_magnetic_atom": 187}, {"order": "spins opposed in none of the Fe3–Fe3 pairs at 2.38 Å, none of the Fe4–Fe4 pairs at 2.39 Å, none of the Fe2–Fe4 pairs at 2.47 Å, all of the Fe3–Fe4 pairs at 2.62 Å, none of the Fe1–Fe4 pairs at 2.62 Å and none of the Fe4–Fe4 pairs at 4.25 Å", "energy_meV_per_magnetic_atom": 192}, {"order": "spins opposed in all of the Fe3–Fe3 pairs at 2.38 Å, none of the Fe4–Fe4 pairs at 2.39 Å, half of the Fe2–Fe4 pairs at 2.47 Å, half of the Fe3–Fe4 pairs at 2.62 Å, half of the Fe1–Fe4 pairs at 2.62 Å and all of the Fe4–Fe4 pairs at 4.25 Å", "energy_meV_per_magnetic_atom": 260}]}, "ground_state": {"method": "r²SCAN", "program": "dft", "energy_above_hull_meV_per_atom": 79}, "notes_on_the_results": {"notes": ["By their coarse meshes of k-points, the list's energies can be several meV off.", "The polarisation is averaged over about 0.1 eV, and is negative since it favours the minority spin.", "The opposed moments on La are too small to count in the order's name, and over 0.5 μB they would make it ferrimagnetic.", "This is the lowest state found from 23 collinear starts. The list's distances and energies, per Fe, are from rougher runs with fewer k-points, on the structure relaxed from parallel spins. With the two compared states relaxed and with the full k-points, the best other state lies 175 meV per Fe higher. The list leaves out further states, from +194 up."]}}